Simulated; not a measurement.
{"formula": "La2MgAl3", "space_group": "R-3m", "property": "Bader charges", "method": {"name": "r²SCAN, with Bader's analysis of the density", "program": "our DFT code", "known_error": "In our tests on over 100 crystals, our DFT code's and VASP's mean charges of an element differed by 0.01 e in the median, and by about 0.3 e at most, in perchlorates, where our DFT code's match a calculation with all the electrons."}, "notes": ["A Bader charge is not an oxidation state: in a salt it's usually smaller, and in an alloy it also counts how the atoms share the space.", "Our own script averages the atoms' charges, and gives any maximum of the density on a bond between two like atoms of a non-metal or metalloid to those atoms.", "Electrons between the atoms, as in an electride, count as an atom's unless the density has a maximum there."], "structure": {"cell": {"a": 5.882, "c": 14.128}, "sites": [["La", "6c", 0, 0, 0.381], ["Mg", "3a", 0, 0, 0], ["Al", "9d", 0.5, 0, 0.5]], "relaxed_in": "r²SCAN", "starting_structure": "a calculated one from the Materials Project"}, "values": {"mean_charges_e": {"La": 1.04, "Mg": 1.34, "Al": -1.14}, "mean_basin_volumes_Å3": {"La": 25.1, "Mg": 7.8, "Al": 27.7}}, "ground_state": {"method": "r²SCAN", "program": "our DFT code", "energy_above_hull_meV_per_atom": 0, "magnetic_order": "none"}, "run_times": {"this_property": ["Our DFT code, r²SCAN single point with Bader charges (6 atoms, 9×9×9 k-mesh): 10 s on 4 vCPUs (AMD EPYC)."]}}